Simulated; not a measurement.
{"material": "amorphous Si₄₇Sr₄₁Ta₁₂ oxynitride with 18% N", "family": "silicate, aluminate and oxynitride glasses", "design": {"Al": 0, "Mg": 0, "Sr": 41, "La": 0, "Y": 0, "Sc": 0, "Ta": 12, "Ti": 0, "nitrogen": 18}, "nominal_atomic_percent": {"Si": 18.7, "Sr": 16.31, "Ta": 4.77, "O": 49.38, "N": 10.84}, "method": "A learned potential (a NEP fitted to r²SCAN) cooled 16 melts of about 398 atoms from 3712 K at 7 K/ps in LAMMPS. Anions were kept from pairing in the melts, and any percentage of N in the name is of the anions. The densities and neighbours are the potential's, at 300 K, over the 16 that stayed amorphous. The mean coordination counts the anions around a cation, which lie within 2.1 Å of Si, 3.3 Å of Sr and 2.6 Å of Ta, or 0.1 Å more for nitrogen. The neighbours are counted in the same way. The rest are means over small cells, which the potential quenched faster. r²SCAN in the DFT code relaxed the atoms without spin, in a cell whose volume the potential had set, and HSE06 was run on the result. A gap lies between a cell's highest filled and lowest empty levels at Γ, so tail and defect states count. The formation energy is from the elements' crystals and O₂ and N₂ molecules, with no correction. The quench is many orders of magnitude faster than any real melt's, and the glass has no hydrogen or pores, so a deposited film may be denser or lighter. This composition may crystallise, unmix or lose nitrogen when it is really melted.", "check_against_measurements": {"summary": "This method's density was compared with 56 measurements on bulk silicate, aluminate and oxynitride glasses, of which 23 were new after the potential's last refit. It was 4% low on average and 11% low at worst, in the only glass with Ta, and a change between two glasses was off by 3.7% (root mean square). Only one glass had Ti, and every one with nitrogen also had Mg, Sr, Sc, Y or La. The number density is the same quantity over the known mean mass, so it has the same errors. No deposited film was compared, and nor was any gap, formation energy or coordination number.", "properties": {"density": {"bar": "met", "least_change_taken_as_resolved": "8%"}, "number density": {"bar": "met", "least_change_taken_as_resolved": "8%"}}}, "density_g_per_cm3": {"mean": 4.151, "standard_error": 0.012}, "atoms_per_nm3": {"mean": 66.503, "standard_error": 0.218}, "mean_coordination": {"mean": 5.37, "standard_error": 0.011}, "formation_energy_ev_per_atom": {"mean": -2.772, "standard_error": 0.013}, "r2scan_gap_ev": {"mean": 3.643, "standard_error": 0.056}, "hse06_gap_ev": {"mean": 4.563, "standard_error": 0.052}, "each_glass_density_g_per_cm3": [4.222, 4.115, 4.113, 4.237, 4.144, 4.174, 4.095, 4.082, 4.161, 4.07, 4.132, 4.158, 4.188, 4.201, 4.125, 4.191], "neighbours": {"Si": {"O": {"number": 3.043, "distance_angstrom": 1.647}, "N": {"number": 0.958, "distance_angstrom": 1.707}}, "Sr": {"O": {"number": 5.978, "distance_angstrom": 2.671}, "N": {"number": 1.0, "distance_angstrom": 2.843}}, "Ta": {"O": {"number": 3.716, "distance_angstrom": 2.01}, "N": {"number": 1.521, "distance_angstrom": 1.998}}}, "small_cells": {"asked": 6, "relaxed": 6, "with_hse06": 6, "whose_relaxation_ended_early": 0, "with_crystalline_order": 0}, "run_times": ["a learned potential's quench at 7 K/ps in LAMMPS, 4 melts to a run, 4 runs (397 to 400 atoms): 3,220 to 4,303 s each on 4 vCPUs (AMD EPYC).", "a learned potential's quench of 6 small cells in LAMMPS (78 atoms): 233 s on 4 vCPUs (AMD EPYC).", "r²SCAN relaxation, 6 runs (76 to 80 atoms): 28 to 88 s each on 16 vCPUs (AMD EPYC).", "r²SCAN single point, 6 runs (76 to 80 atoms): 6 to 11 s each on 16 vCPUs (AMD EPYC).", "HSE06 single point, 6 runs (76 to 80 atoms): 14 to 69 s each on 16 vCPUs (AMD EPYC, Intel Xeon)."]}